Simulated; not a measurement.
{"formula": "GaAs", "space_group": "F-43m", "property": "a dopant's or impurity's charge states, levels and formation energy", "of": {"defect": "Cr on Ga's site"}, "series": ["Guests on Ga's site in GaAs (F-43m)", "Cr on Ga's site in different crystals"], "results": {"r²SCAN": {"method": {"name": "r²SCAN supercell at one k-point, searched from several starting structures in PBEsol, corrected for its size, and set against HSE06's band edges, with the energies of the states that are stable or nearly so from a larger supercell of 128 atoms at four k-points", "program": "VASP 6.6.1 for the supercells and the alignment of the band edges, and our DFT code for the host's permittivities, gap in HSE06 and competing phases, with our own scripts for the search, the relaxations and the size correction", "known_error": "As it's run here, against 45 measured levels of 3d metals on a site (19 in Si or Ge), this method was 0.21 eV off on average, or 17% of the gap (101% at worst), and mostly too high, where guessing mid-gap is 24% off. Any that it didn't find in the gap (8) count as at its edge. That missed our pass mark, since it often mistook the change from one guest to another. As it's run here, 30 levels of 3d metals were 0.19 eV from measured ones on average, or 22% of their mean depth, and mostly too high. Any that it didn't find in the gap (1) count as at its edge. The tests of the method as it's run here weren't blind: the calculation, and our rules for which values count, were refined after results on those cases had been seen, though nothing was fitted to them. With earlier builds and no larger supercell, a blind test passed our mark on 28 levels of Ti to Cu, nearly all in tetrahedral semiconductors, whose depths were 0.18 eV from measured ones on average (21% of the mean depth), though both in gaps of over 3.5 eV were 0.8 eV too high. Formation energies were checked only for 8 interstitial 3d metals in Si, and were 0.43 eV (16%) from measured ones on average, and mostly too low.", "formation_energies": "They are VASP's, all raised by 0.01 eV, which is our DFT code's difference from it on single points at a charge of 0, each with its own elements. That is because VASP's PAW files here are lighter."}, "values": {"host_band_gap_in_HSE06_eV": 1.36, "stable_charges": [1, 0, -1], "transition_levels": [{"charges": "+1/0", "above_valence_band_eV": 0.28, "below_conduction_band_eV": 1.08}, {"charges": "0/-1", "above_valence_band_eV": 0.81, "below_conduction_band_eV": 0.54}], "formation_energy_with_fermi_level_at_valence_band_top_eV": {"+1": 1.14, "0": 1.42, "-1": 2.23, "-2": 3.9}, "formation_energy_with_fermi_level_in_mid_gap_eV": 1.42, "growth_for_these_energies": {"favours_the_defect": "most", "chemical_potentials_from_elements_at_0_K_eV": {"Cr": -0.75, "Ga": -0.86}, "in_equilibrium_with": ["solid CrAs from the Materials Project"]}, "unpaired_electrons": {"+1": 2, "0": 3, "-1": 4}, "capture_of_a_carrier": {"check_of_the_relaxation_energy": {"method": "r²SCAN in VASP, on its own structures, corrected for each cell's size", "in_the_first_supercell_at_one_k_point_eV": 0.12, "in_128_atoms_with_four_k_points_eV": 0.07}, "charge_before": -1, "captures": "hole", "zero_phonon_line_eV": 0.81, "relaxation_energy_eV": 0.12, "mean_phonon_energy_meV": 22, "huang_rhys_factor": 5.5, "classical_barrier_to_nonradiative_capture_eV": 0.97, "emission_peak_if_radiative_eV": 0.69, "emission_width_at_300_K_eV": 0.19}}, "bader_charges": {"method": "Bader's partition of r²SCAN's density in our DFT code, on VASP's structures and spins, in units of e. They are usually much smaller than formal charges.", "by_the_cell's_charge": {"+1": {"guest": 1.03, "atom_that_it_replaces": 0.77, "nearest_neighbours": [{"element": "As", "count": 4, "mean_charge": -0.78, "in_the_perfect_crystal": -0.77}]}, "0": {"guest": 1.0, "atom_that_it_replaces": 0.77, "nearest_neighbours": [{"element": "As", "count": 4, "mean_charge": -0.83, "in_the_perfect_crystal": -0.77}]}, "−1": {"guest": 0.91, "atom_that_it_replaces": 0.77, "nearest_neighbours": [{"element": "As", "count": 4, "mean_charge": -0.86, "in_the_perfect_crystal": -0.77}]}}}, "second_code": {"method": "Our DFT code repeated the stable states in r²SCAN as single points on VASP's structures and spins, with its own PAW files and its own energies of the elements. It then searched each for a lower electronic state, with the spin free and the atoms held. The structures, the band edges, any change in a larger supercell and any hydrogen-like estimate are taken from the first calculation, so those aren't checked.", "levels_above_valence_band": {"(+1/0)": {"VASP_eV": 0.28, "dft_eV": 0.29, "difference_as_percent_of_the_gap": 0.7}, "(0/−1)": {"VASP_eV": 0.81, "dft_eV": 0.82, "difference_as_percent_of_the_gap": 1.0}}, "formation_energy_from_the_elements_in_mid_gap": {"VASP_eV": 1.53, "dft_eV": 1.53, "difference_as_percent": 0.5}, "search_by_charge": {"+1": "It found no state more than 0.05 eV lower.", "0": "It found no state more than 0.05 eV lower.", "−1": "It found no state more than 0.05 eV lower."}}}, "HSE06": {"method": {"name": "HSE06 supercell at one k-point, with the atoms relaxed from where r²SCAN left them after a search in PBEsol, and corrected for its size, with r²SCAN's changes of energy in a larger supercell of 128 atoms at four k-points", "program": "Our DFT code, after the semilocal runs in VASP 6.6.1, with our own scripts for the search, the relaxations and the size correction", "known_error": "As it's run here, against 45 measured levels of 3d metals on a site (19 in Si or Ge), this method was 0.18 eV off on average, or 16% of the gap (101% at worst), where guessing mid-gap is 24% off. Any that it didn't find in the gap (7) count as at its edge. That missed our pass mark, since it often mistook the change from one guest to another. As it's run here, 30 levels of 3d metals were 0.18 eV from measured ones on average, or 21% of their mean depth. Any that it didn't find in the gap (5) count as at its edge. The tests of the method as it's run here weren't blind: the calculation, and our rules for which values count, were refined after results on those cases had been seen, though nothing was fitted to them."}, "values": {"host_band_gap_eV": 1.36, "stable_charges": [1, 0, -1], "transition_levels": [{"charges": "+1/0", "above_valence_band_eV": 0.08, "below_conduction_band_eV": 1.27}, {"charges": "0/-1", "above_valence_band_eV": 0.63, "below_conduction_band_eV": 0.72}], "capture_of_a_carrier": {"check_of_the_relaxation_energy": {"method": "r²SCAN in VASP, on its own structures, corrected for each cell's size", "in_the_first_supercell_at_one_k_point_eV": 0.17, "in_128_atoms_with_four_k_points_eV": 0.13}, "charge_before": 0, "captures": "electron", "zero_phonon_line_eV": 0.72, "relaxation_energy_eV": 0.16, "mean_phonon_energy_meV": 23, "huang_rhys_factor": 6.9, "classical_barrier_to_nonradiative_capture_eV": 0.48, "emission_peak_if_radiative_eV": 0.56, "emission_width_at_300_K_eV": 0.22}}}, "DD-RSH-CAM": {"method": {"name": "DD-RSH-CAM supercell at one k-point, with the atoms relaxed from where r²SCAN left them after a search in PBEsol, and corrected for its size, with r²SCAN's changes of energy in a larger supercell of 128 atoms at four k-points", "program": "Our DFT code, after the semilocal runs in VASP 6.6.1, with our own scripts for the search, the relaxations and the size correction", "known_error": "As it's run here, against 42 measured levels of 3d metals on a site (19 in Si or Ge), this method was 0.23 eV off on average, or 19% of the gap (89% at worst), where guessing mid-gap is 24% off. Any that it didn't find in the gap (7) count as at its edge. That missed our pass mark, since it often mistook the change from one guest to another. It gave no value for 3 more. As it's run here, 27 levels of 3d metals were 0.44 eV from measured ones on average, or 51% of their mean depth. We count that as a miss. Any that it didn't find in the gap (7) count as at its edge. It gave no value for 3 more, which may be the harder ones. The tests of the method as it's run here weren't blind: the calculation, and our rules for which values count, were refined after results on those cases had been seen, though nothing was fitted to them."}, "values": {"host_band_gap_eV": 1.57, "stable_charges": null, "transition_levels": [{"charges": "+1/0", "above_valence_band_eV": null, "below_conduction_band_eV": null}, {"charges": "0/-1", "above_valence_band_eV": 0.48, "below_conduction_band_eV": 1.09}], "capture_of_a_carrier": {"check_of_the_relaxation_energy": {"method": "r²SCAN in VASP, on its own structures, corrected for each cell's size", "in_the_first_supercell_at_one_k_point_eV": 0.17, "in_128_atoms_with_four_k_points_eV": 0.13}, "charge_before": 0, "captures": "electron", "zero_phonon_line_eV": 1.09, "relaxation_energy_eV": 0.17, "mean_phonon_energy_meV": 24, "huang_rhys_factor": 7.0, "classical_barrier_to_nonradiative_capture_eV": 1.27, "emission_peak_if_radiative_eV": 0.92, "emission_width_at_300_K_eV": 0.23}}}}, "agreement": "The functionals r²SCAN and HSE06 agree that this defect can turn positive (a donor level) or negative (an acceptor level), and that it is stable at a charge of +1, 0 and −1. A level counts here however deep it is, and needn't dope the crystal. The defect has no settled list of charges in DD-RSH-CAM. Of the levels that can be compared, (0/−1) differs most: r²SCAN, HSE06 and DD-RSH-CAM put it 60%, 46% and 31% of the way up their gaps, and differ by 29% of the gap. Levels that aren't settled in DD-RSH-CAM are left out of this comparison, and may differ more. These results aren't independent: the hybrids start from r²SCAN's structures and spins, or from each other's, and try no other charge, and r²SCAN takes HSE06's band edges.", "formation_energy_from_the_elements_in_mid_gap": {"about": "The guest comes from its element at 0 K, and any atom that it replaces returns to its own, so no compound limits their chemical potentials. The Fermi level is in the middle of HSE06's gap, and each method has its own lowest charge there. The elements have r²SCAN's structures and magnetic orders in each method, but for weak moments and moves worth under 0.05 eV, and any change that r²SCAN found in a larger supercell is added in each. Unless it's noted otherwise, the r²SCAN and rev-vdW-DF2 values are VASP's, shifted by our DFT code's difference from it on single points in r²SCAN. The HSE06 value comes from the same code and supercells as its levels, with no dispersion forces. The rev-vdW-DF2 value comes from single points in VASP on r²SCAN's structures and spins, at each charge within 0.5 eV of the lowest in r²SCAN. HSE06's and rev-vdW-DF2's formation energies haven't been checked against measurements. The charge in mid-gap is 0 in r²SCAN, −1 in HSE06, 0 in rev-vdW-DF2. HSE06's value rests on elemental Cr, and a hybrid is poorly suited to a magnetic metal.", "r²SCAN": {"program": "VASP, shifted towards our DFT code", "charge": 0, "energy_eV": 1.53}, "HSE06": {"program": "our DFT code", "charge": -1, "energy_eV": 1.5, "by_charge_with_fermi_level_at_valence_band_top_eV": {"+1": 1.47, "0": 1.55, "−1": 2.18}}, "rev-vdW-DF2": {"program": "VASP, shifted towards our DFT code", "charge": 0, "energy_eV": 1.79}, "agreement": {"on_the_sign": "they agree", "spread_eV": 0.29, "spread_as_percent_of_the_mean_size": 18}}, "explaining_quantities": {"about": "These are for the first supercell, and the charges that came out stable, except those whose energy is only an estimate. Each functional relaxes from the last one's structure, and stops once it's predicted to gain under 8 meV more (16 in r²SCAN, after its first step), so distances may be a few hundredths of an Å off its own minimum, or still the last one's. One k-point can split bonds that should be equal, by as much as 6% for a soft centre in a narrow gap, and so a splitting of that size doesn't show a real distortion. A guest's move off its site may be false too. Orbitals are Kohn–Sham ones at the supercell's one k-point, which misses the band edges, and count from that functional's own valence-band top with no correction for the cell's charge, so they aren't transition levels. The nearest atoms needn't all be bonded.", "host_band_edges_on_r²SCAN's_structure_with_the_mean_potentials_aligned": {"r²SCAN": {"valence_band_top_eV": 0.0, "conduction_band_bottom_eV": 0.93}, "HSE06": {"valence_band_top_eV": -0.17, "conduction_band_bottom_eV": 1.19}}, "host_static_permittivity_in_r²SCAN_principal_values": [13.6, 13.6, 13.6], "r²SCAN": {"moments_and_shares": "within VASP's atomic spheres", "nearest_atoms_of_the_replaced_atom_Å": {"As": [2.45, 2.45, 2.45, 2.45]}, "by_charge": {"+1": {"nearest_atoms_Å": {"As": [2.43, 2.43, 2.44, 2.44]}, "guest_off_its_site_Å": 0.09, "largest_move_of_a_host_atom_Å": 0.08, "the_cell's_moment_μB": 2, "moment_on_the_guest_μB": 2.64, "highest_filled_orbital": {"eV": -0.22, "percent_on_the_guest": 4}, "lowest_empty_orbital": {"eV": 0.18, "percent_on_the_guest": 55}}, "0": {"nearest_atoms_Å": {"As": [2.44, 2.45, 2.46, 2.46]}, "guest_off_its_site_Å": 0.04, "largest_move_of_a_host_atom_Å": 0.09, "the_cell's_moment_μB": 3, "moment_on_the_guest_μB": 2.95, "highest_filled_orbital": {"eV": -0.06, "percent_on_the_guest": 50}, "lowest_empty_orbital": {"eV": 0.63, "percent_on_the_guest": 56}}, "-1": {"nearest_atoms_Å": {"As": [2.45, 2.45, 2.47, 2.47]}, "guest_off_its_site_Å": 0.02, "largest_move_of_a_host_atom_Å": 0.06, "the_cell's_moment_μB": 4, "moment_on_the_guest_μB": 3.25, "highest_filled_orbital": {"eV": 0.6, "percent_on_the_guest": 60}, "lowest_empty_orbital": {"eV": 1.16, "percent_on_the_guest": 58}}}}, "HSE06": {"moments_and_shares": "Hirshfeld's and Voronoi's, in our DFT code", "nearest_atoms_of_the_replaced_atom_Å": {"As": [2.45, 2.45, 2.45, 2.45]}, "by_charge": {"+1": {"nearest_atoms_Å": {"As": [2.45, 2.45, 2.45, 2.45]}, "guest_off_its_site_Å": 0.11, "largest_move_of_a_host_atom_Å": 0.08, "the_cell's_moment_μB": 2, "moment_on_the_guest_μB": 3.12, "highest_filled_orbital": {"eV": -0.28, "percent_on_the_guest": 2}, "lowest_empty_orbital": {"eV": 0.54, "percent_on_the_guest": 41}}, "0": {"nearest_atoms_Å": {"As": [2.45, 2.46, 2.47, 2.47]}, "guest_off_its_site_Å": 0.05, "largest_move_of_a_host_atom_Å": 0.1, "the_cell's_moment_μB": 3, "moment_on_the_guest_μB": 3.35, "highest_filled_orbital": {"eV": -0.24, "percent_on_the_guest": 2}, "lowest_empty_orbital": {"eV": 1.05, "percent_on_the_guest": 45}}, "-1": {"nearest_atoms_Å": {"As": [2.46, 2.46, 2.49, 2.49]}, "guest_off_its_site_Å": 0.03, "largest_move_of_a_host_atom_Å": 0.06, "the_cell's_moment_μB": 4, "moment_on_the_guest_μB": 3.67, "highest_filled_orbital": {"eV": 0.17, "percent_on_the_guest": 33}, "lowest_empty_orbital": {"eV": 1.78, "percent_on_the_guest": 52}}}}, "DD-RSH-CAM": {"moments_and_shares": "Hirshfeld's and Voronoi's, in our DFT code", "nearest_atoms_of_the_replaced_atom_Å": {"As": [2.45, 2.45, 2.45, 2.45]}, "by_charge": {"+1": {"is_settled": false, "nearest_atoms_Å": {"As": [2.47, 2.48, 2.49, 2.49]}, "guest_off_its_site_Å": 0.14, "largest_move_of_a_host_atom_Å": 0.12, "the_cell's_moment_μB": 2, "moment_on_the_guest_μB": 3.41, "highest_filled_orbital": {"eV": -0.23, "percent_on_the_guest": 2}, "lowest_empty_orbital": {"eV": 0.5, "percent_on_the_guest": 26}}, "0": {"is_settled": false, "nearest_atoms_Å": {"As": [2.46, 2.48, 2.49, 2.49]}, "guest_off_its_site_Å": 0.05, "largest_move_of_a_host_atom_Å": 0.1, "the_cell's_moment_μB": 3, "moment_on_the_guest_μB": 3.54, "highest_filled_orbital": {"eV": -0.2, "percent_on_the_guest": 2}, "lowest_empty_orbital": {"eV": 0.93, "percent_on_the_guest": 27}}, "-1": {"is_settled": false, "nearest_atoms_Å": {"As": [2.48, 2.48, 2.51, 2.52]}, "guest_off_its_site_Å": 0.02, "largest_move_of_a_host_atom_Å": 0.06, "the_cell's_moment_μB": 4, "moment_on_the_guest_μB": 3.74, "highest_filled_orbital": {"eV": -0.03, "percent_on_the_guest": 20}, "lowest_empty_orbital": {"eV": 2.26, "percent_on_the_guest": 47}}}}}, "structure": {"host": {"relaxed_in": "r²SCAN", "relaxed_by": "our DFT code", "cell": {"a": 5.668}, "sites": [["Ga", "4a", 0, 0, 0], ["As", "4c", 0.25, 0.25, 0.25]], "starting_structure": "a measured one from the Crystallography Open Database"}, "defect_in_r²SCAN": {"supercell_vectors_Å": [[-8.502, 0.0, 8.502], [0.0, 8.502, 8.502], [-8.502, 8.502, 0.0]], "the_16_nearest_atoms_from_the_guest_by_charge_Å": {"+1": [["As", -1.45, -1.33, 1.43], ["As", 1.44, -1.33, -1.45], ["As", 1.37, 1.49, 1.36], ["As", -1.37, 1.48, -1.37], ["Ga", 0.01, -2.76, 2.85], ["Ga", 2.85, -2.75, 0.01], ["Ga", -0.03, -2.75, -2.87], ["Ga", -2.87, -2.75, -0.04], ["Ga", 2.83, 0.1, 2.82], ["Ga", -2.84, 0.09, -2.84], ["Ga", -2.87, 0.13, 2.85], ["Ga", 2.85, 0.13, -2.87], ["Ga", -0.04, 2.93, 2.82], ["Ga", 2.83, 2.93, -0.05], ["Ga", -2.84, 2.93, 0.02], ["Ga", 0.02, 2.93, -2.84]], "0": [["As", 1.46, 1.31, 1.46], ["As", -1.45, 1.33, -1.46], ["As", -1.4, -1.44, 1.41], ["As", 1.42, -1.44, -1.4], ["Ga", -2.83, 2.77, -0.02], ["Ga", 0.02, 2.77, 2.83], ["Ga", 2.84, 2.77, 0.01], ["Ga", -0.02, 2.78, -2.84], ["Ga", -2.83, -0.02, 2.83], ["Ga", 2.84, -0.02, -2.84], ["Ga", -2.83, -2.86, -0.01], ["Ga", 0.0, -2.86, -2.84], ["Ga", 0.0, -2.86, 2.84], ["Ga", 2.85, -2.86, 0.0], ["Ga", -2.87, -0.04, -2.87], ["Ga", 2.88, -0.04, 2.87]], "-1": [["As", -1.41, -1.45, 1.39], ["As", 1.38, -1.45, -1.42], ["As", 1.41, 1.45, 1.41], ["As", -1.42, 1.44, -1.43], ["Ga", -2.81, 0.01, 2.79], ["Ga", 2.79, 0.01, -2.82], ["Ga", 2.81, 0.06, 2.81], ["Ga", 2.82, -2.83, -0.03], ["Ga", -0.02, -2.83, 2.83], ["Ga", -2.83, 0.06, -2.83], ["Ga", -2.84, -2.83, 0.0], ["Ga", 2.81, 2.86, 0.02], ["Ga", 0.0, -2.83, -2.85], ["Ga", -2.83, 2.86, -0.05], ["Ga", 0.02, 2.87, 2.82], ["Ga", -0.04, 2.86, -2.84]]}}}, "notes": {"on all the methods": ["Charges from +3 to −3 were calculated, in a supercell of 54 atoms whose images lie 12.0 Å apart. There, at one mean-value k-point, away from Γ, VASP relaxed 52 defect structures with PBEsol, and then, with r²SCAN, the best at each charge that the defect held. A relaxation stops, often at its first step in the second functional, once it is predicted to gain under 4 meV more in the first or 8 meV in the second (16 after its first step), and that gain is counted. One that runs out of steps may have up to 50 meV left. The size correction (after Kumagai and Oba) uses a static permittivity of 13.6. Of the structures in PBEsol, 16 began from random distortions, at charges of +1, 0, −1 and −2. Where PBEsol left other forms near the best there, the lowest few were relaxed in r²SCAN too. That stage found no clearly lower state that is counted.", "Only the nearest neighbours are listed, so longer bonds may be left out.", "Every value leaves out spin–orbit coupling, which in r²SCAN narrows the host's gap by 0.11 eV (11%).", "The host was relaxed with its symmetry kept. On a coarser k-mesh that both codes took, VASP's gap with the supercell's PAW files differs from our DFT code's in HSE06 by −0.016 eV (−1.2%), and in DD-RSH-CAM by −0.075 eV (−4.7%). The conduction-band bottom is set by our DFT code's gap, so depths below it from VASP's cells would change by as much against VASP's own.", "DD-RSH-CAM's share of exact exchange comes from the electronic permittivity in r²SCAN, and wasn't made self-consistent. Fitted to the screening in the random-phase approximation on r²SCAN's bands, its inverse range is 1.20 Å⁻¹.", "The search can still miss a lower structure. In 91 settled defects of a random sample, twelve further random starting structures at each charge that they held lowered the least energy at some Fermi level by over 0.1 eV in 11, in r²SCAN's first supercell. The median of those falls was 0.4 eV (17% of the gap), and the largest 1.9 eV. Counting unstable charges too, 27 of 424 states fell by over 0.1 eV. This record's values include no such further random structures.", "To scale any error here, 0.1 eV is 7.4% of this crystal's gap in HSE06. The tests and other runs of ours that the methods' notes cite mostly used earlier builds of the programs."], "on r²SCAN": ["Aligned by the mean electrostatic potential, HSE06's valence-band top lies 0.17 eV below r²SCAN's, and its conduction-band bottom 0.25 eV above r²SCAN's, whose gap is 0.93 eV with the supercell's settings. Unless it is said below, a deep level stays put while those edges move, so its depth changes by that edge's shift.", "With r²SCAN, VASP also relaxed the states that are stable or nearly so in a larger supercell, of 128 atoms whose images lie 16.0 Å apart, and corrected them likewise. That changed their energies by +0.02 eV at +1, +0.20 eV at 0 and +0.16 eV at −1. In that cell they and the perfect crystal were last relaxed with four k-points in place of one, which by itself changed their energies by up to 0.12 eV. The results include those changes, while the structures and the relaxation that follows a capture are the first cell's. Any other charge takes the change of the nearest one that was repeated. Counting from the valence-band top, the first cell alone gave (+1/0) at 0.10 eV; (0/−1) at 0.85 eV. A still larger cell might move (+1/0) and the formation energy by up to as much again, either way.", "At a charge of +1, with two unpaired electrons and 80% of the atoms' spin on one Cr, it has 4 As at 2.43 Å, where Ga had 4 As at 2.45 Å. At a charge of 0, with three unpaired electrons and 85% of the atoms' spin on one Cr, it has 4 As at 2.45 Å, where Ga had 4 As at 2.45 Å. At a charge of −1, with four unpaired electrons and 89% of the atoms' spin on one Cr, it has 4 As at 2.46 Å, where Ga had 4 As at 2.45 Å.", "At a charge of −1 the defect can capture a hole from the valence-band top, which frees 0.81 eV. The atoms then move, by 2.4 amu^½ Å in mass-weighted distance, and give 0.12 eV to phonons, so the emission peaks at 0.69 eV. Of that relaxation, 0.02 eV is the correction for the cell's size, mostly for the ions' polarisation beyond it. The motion and its forces are only those within the cell. By the forces that set off that motion, the phonons' mean energy is 22 meV, and so the Huang–Rhys factor is 5.5. That makes the band 0.12 eV wide at half its height in the cold, and 0.19 eV at 300 K. The two states' parabolas cross 0.97 eV up, which is the classical barrier to capture without light. Any error in HSE06's gap passes into these energies. Stiff modes rule the phonons' mean energy, so the Huang–Rhys factor is a lower bound. This isn't the light of a transition within Cr's own d or f shells, which wasn't calculated. In our tests of an earlier version of this method in GaN, emission peaks were 0.15 to 0.9 eV too low, or 4 to 26% of its gap.", "Where Cr has a partly filled d or f shell, its levels are less sure, since r²SCAN misplaces such a shell.", "No formation energy is given at a charge of +3 or −3, where the spin that lay lowest in PBEsol had some of its charge in a band, so that the one that was kept may be an excited state.", "The chemical potentials rest on energies at 0 K in r²SCAN, by our DFT code, of the elements, the host and any competing phases, each relaxed within its symmetry and searched for lower magnetic states in small cells. Those phases were picked from lists of known and predicted crystals by earlier calculations and learned potentials' estimates, so one may have been missed. Unmeasured cells that seem to be only the host with a little of the guest weren't counted.", "The formation energy depends only on the difference between the two chemical potentials, and other pairs may give the same."], "on HSE06": ["Our DFT code then relaxed the perfect cell and eight of the defect's structures in HSE06, on the same lattice. The perfect cell's atoms hardly moved. The valence-band top is the perfect cell's highest level, moved by HSE06's step from its k-point to the true top, and the gap of 1.4 eV is HSE06's by our DFT code.", "At each structure's end our DFT code searched for a lower electronic state, with the net spin free. The atoms were held in that search, so it can miss a state that is lower only once they have moved. At a charge of −3 it found a state 1.19 eV lower, with a net moment of 4.0 μB, which isn't counted, since a carrier is in a band or a wide orbital there, which gains too much by exchange with itself in so small a cell.", "With r²SCAN, VASP also relaxed the states that are stable or nearly so in a larger supercell, of 128 atoms whose images lie 16.0 Å apart, and corrected them likewise. That changed their energies by +0.02 eV at +1, +0.20 eV at 0 and +0.16 eV at −1. In that cell they and the perfect crystal were last relaxed with four k-points in place of one, which by itself changed their energies by up to 0.12 eV. HSE06 wasn't run in that cell, and its energies at those charges are given the same changes. A still larger cell might move a level by up to as much again, either way. Any other charge takes the change of the nearest one that was repeated.", "As the Fermi level rises through the gap, the defect's charge goes from +1 to 0, then −1. (+1/0) lies 0.08 eV above the valence-band top and 1.27 eV below the conduction-band bottom. (0/−1) lies 0.63 eV above the valence-band top and 0.72 eV below the conduction-band bottom.", "Counting from the valence-band top, the study from r²SCAN's energies, in the same gap, has (+1/0) at 0.28 eV; (0/−1) at 0.81 eV.", "At a charge of +1, with two unpaired electrons and 73% of the atoms' spin on one Cr, it has 4 As at 2.45 Å, where Ga had 4 As at 2.45 Å. At a charge of 0, with three unpaired electrons and 87% of the atoms' spin on one Cr, it has 4 As at 2.46 Å, where Ga had 4 As at 2.45 Å. At a charge of −1, with four unpaired electrons and 91% of the atoms' spin on one Cr, it has 4 As at 2.46 to 2.49 Å, where Ga had 4 As at 2.45 Å.", "In HSE06 some of the charge is in a band at a charge of +3, so that state is left out.", "The defect's own relaxation in HSE06 gained 0.01 eV at +1, 0.01 eV at 0, 0.01 eV at −1, 0.00 eV at −2 and 0.02 eV at −3.", "At a charge of 0 the defect can capture an electron from the conduction-band bottom, which frees 0.72 eV. The atoms then move, by 2.6 amu^½ Å in mass-weighted distance, and give 0.16 eV to phonons, so the emission peaks at 0.56 eV. Of that relaxation, 0.03 eV is the correction for the cell's size, mostly for the ions' polarisation beyond it. The motion and its forces are only those within the cell. By the forces that set off that motion, the phonons' mean energy is 23 meV, and so the Huang–Rhys factor is 6.9. That makes the band 0.15 eV wide at half its height in the cold, and 0.22 eV at 300 K. The two states' parabolas cross 0.48 eV up, which is the classical barrier to capture without light. Any error in HSE06's gap passes into these energies. Stiff modes rule the phonons' mean energy, so the Huang–Rhys factor is a lower bound. This isn't the light of a transition within Cr's own d or f shells, which wasn't calculated. This hybrid's light, as it's calculated here, wasn't checked against measurement.", "Where Cr has a partly filled d or f shell, its levels are less sure, since its starting structures and spins come from semilocal functionals, and a hybrid too can misplace such a shell.", "The level (+1/0) lies so near the valence-band top that the charge +1 may not be stable."], "on DD-RSH-CAM": ["Our DFT code then relaxed the perfect cell and eight of the defect's structures in DD-RSH-CAM, on the same lattice. The perfect cell's atoms hardly moved. The valence-band top is the perfect cell's highest level, moved by DD-RSH-CAM's step from its k-point to the true top, and the gap of 1.6 eV is DD-RSH-CAM's by our DFT code. DD-RSH-CAM's share of exact exchange falls from 100% at short range to 9% at long range, which is the inverse of the crystal's electronic permittivity, and is half way between at 0.4 Å.", "A carrier is widely spread in the hybrid. In so small a cell such a hole's exchange with itself and the size correction tend to make its level too deep, and it may really be shallow. The levels beside a charge of +1 aren't settled.", "At each structure's end our DFT code searched for a lower electronic state, with the net spin free. The atoms were held in that search, so it can miss a state that is lower only once they have moved. At a charge of −3 it found a state 2.49 eV lower, with a net moment of 4.0 μB, which isn't counted, since a carrier is in a band or a wide orbital there, which gains too much by exchange with itself in so small a cell.", "With r²SCAN, VASP also relaxed the states that are stable or nearly so in a larger supercell, of 128 atoms whose images lie 16.0 Å apart, and corrected them likewise. That changed their energies by +0.02 eV at +1, +0.20 eV at 0 and +0.16 eV at −1. In that cell they and the perfect crystal were last relaxed with four k-points in place of one, which by itself changed their energies by up to 0.12 eV. DD-RSH-CAM wasn't run in that cell, and its energies at those charges are given the same changes. A still larger cell might move a level by up to as much again, either way. Any other charge takes the change of the nearest one that was repeated.", "As the Fermi level rises through the gap, the defect's charge seems to go from +1 to 0, then −1. (+1/0) isn't settled, and came out 0.04 eV above the valence-band top and 1.53 eV below the conduction-band bottom. (0/−1) lies 0.48 eV above the valence-band top and 1.09 eV below the conduction-band bottom.", "Counting from the valence-band top, the study from r²SCAN's energies, in HSE06's gap of 1.4 eV, has (+1/0) at 0.28 eV; (0/−1) at 0.81 eV. That puts (+1/0) 1.08 eV and (0/−1) 0.54 eV below HSE06's conduction-band bottom.", "At a charge of +1, with two unpaired electrons and 71% of the atoms' spin on one Cr, it has 4 As at 2.48 Å, where Ga had 4 As at 2.45 Å. At a charge of 0, with three unpaired electrons and 85% of the atoms' spin on one Cr, it has 4 As at 2.46 to 2.49 Å, where Ga had 4 As at 2.45 Å. At a charge of −1, with four unpaired electrons and 93% of the atoms' spin on one Cr, it has 4 As at 2.48 to 2.52 Å, where Ga had 4 As at 2.45 Å.", "In DD-RSH-CAM some of the charge is in a band at a charge of +3, so that state is left out.", "The defect's own relaxation in DD-RSH-CAM gained 0.07 eV at +1, 0.02 eV at 0, 0.03 eV at −1, 0.01 eV at −2 and 0.15 eV at −3. At a charge of +1 a carrier has a wide orbital, which in so small a cell gains up to 0.15 eV too much by exchange with itself, so it may be bound that much less.", "At a charge of 0 the defect can capture an electron from the conduction-band bottom, which frees 1.09 eV. The atoms then move, by 2.7 amu^½ Å in mass-weighted distance, and give 0.17 eV to phonons, so the emission peaks at 0.92 eV. Of that relaxation, 0.03 eV is the correction for the cell's size, mostly for the ions' polarisation beyond it. The motion and its forces are only those within the cell. By the forces that set off that motion, the phonons' mean energy is 24 meV, and so the Huang–Rhys factor is 7.0. That makes the band 0.15 eV wide at half its height in the cold, and 0.23 eV at 300 K. The two states' parabolas cross 1.3 eV up, which is the classical barrier to capture without light. Any error in DD-RSH-CAM's gap passes into these energies. Stiff modes rule the phonons' mean energy, so the Huang–Rhys factor is a lower bound. This isn't the light of a transition within Cr's own d or f shells, which wasn't calculated. This hybrid's light, as it's calculated here, wasn't checked against measurement.", "Where Cr has a partly filled d or f shell, its levels are less sure, since its starting structures and spins come from semilocal functionals, and a hybrid too can misplace such a shell."]}, "run_times": ["HSE06 single point, with a search for lower states, in our DFT code (54 atoms): 215 s on 8 vCPUs (AMD EPYC).", "HSE06 relaxation, with a search for lower states, in our DFT code (54 atoms): 106 s on 8 vCPUs (AMD EPYC).", "HSE06 band edges of the host in our DFT code (2 atoms): 6 s on 16 vCPUs (AMD EPYC).", "HSE06 relaxation, with a search for lower states, in our DFT code, 7 runs (54 atoms): 20 to 43 s each on one H200.", "HSE06 relaxation, with a search for lower states, in our DFT code (54 atoms): 23 s on one H100.", "DD-RSH-CAM single point, with a search for lower states, in our DFT code (54 atoms): 335 s on 8 vCPUs (AMD EPYC).", "DD-RSH-CAM relaxation, with a search for lower states, in our DFT code (54 atoms): 195 s on 8 vCPUs (AMD EPYC).", "DD-RSH-CAM band edges of the host in our DFT code (2 atoms): 8 s on 16 vCPUs (AMD EPYC).", "DD-RSH-CAM relaxation, with a search for lower states, in our DFT code, 5 runs (54 atoms): 41 to 63 s each on one H200.", "DD-RSH-CAM relaxation, with a search for lower states, in our DFT code, 3 runs (54 atoms): 48 s each on one H100.", "HSE06 single point, with a search for lower states, in our DFT code (54 atoms): 24 s on one H200.", "DD-RSH-CAM single point, with a search for lower states, in our DFT code (54 atoms): 40 s on one H200.", "HSE06 single point of a reference in our DFT code, 2 runs (2 to 4 atoms): 28 to 29 s each on 8 vCPUs (AMD EPYC).", "r²SCAN single point, with a search for lower states, in our DFT code, 4 runs (54 atoms): 48 to 155 s each on 8 vCPUs (AMD EPYC).", "r²SCAN single point of a reference in our DFT code, 2 runs (2 to 4 atoms): 5 to 8 s each on 8 vCPUs (AMD EPYC)."]}